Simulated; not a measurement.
{"material": "amorphous Zr₅₃La₂₃Hf₁₂Ti₁₂ oxide", "nominal_atomic_percent": {"Hf": 4.16, "La": 7.97, "O": 65.34, "Ti": 4.16, "Zr": 18.37}, "how_its_cells_were_made": "The learned potential PET-MAD-S 1.6 cooled 6 melts of about 99 atoms (starting temperature 3600 to 4500 K) at 79 to 99 K/ps, with its pressure corrected to DFT's, to 45% of their starting temperature, and then to 300 K in a few ps. VASP, in r²SCAN+rVV10 without spin, then relaxed each glass's atoms and volume at 0 K. Springs kept the hot anions from pairing. So fast a quench leaves more disorder than a real glass has, and the composition may really crystallise or unmix.", "cell": "Number 5 of 6. One cell's values scatter about the glass's.", "atoms_in_the_cell": {"Hf": 4, "La": 8, "O": 66, "Ti": 4, "Zr": 19}, "structure": {"method": "A learned potential's quench, last relaxed in r²SCAN+rVV10 by our DFT code.", "cubic_cell_side_angstrom": 11.018, "positions_angstrom": {"Hf": [[1.9, 5.36, 5.06], [0.11, 6.12, 8.42], [6.77, 5.36, 8.34], [10.04, 9.33, 8.35]], "La": [[5.74, 9.88, 1.8], [3.1, 2.74, 7.2], [6.08, 8.69, 8.67], [2.43, 9.27, 3.0], [10.94, 0.72, 5.57], [9.19, 4.34, 5.22], [4.67, 7.54, 5.36], [6.99, 1.7, 7.31]], "O": [[8.35, 2.71, 1.47], [6.71, 0.29, 5.29], [2.11, 7.43, 4.72], [0.22, 4.0, 8.74], [6.58, 8.47, 6.29], [5.24, 6.45, 7.68], [6.1, 1.06, 2.77], [2.36, 2.46, 9.91], [10.19, 7.61, 9.72], [10.47, 5.65, 0.44], [5.78, 10.92, 8.04], [9.41, 2.59, 6.98], [4.51, 1.51, 0.19], [7.34, 3.04, 4.27], [5.76, 4.82, 10.11], [8.37, 0.01, 1.56], [1.36, 0.85, 3.7], [1.57, 6.64, 9.83], [3.41, 0.39, 6.23], [5.09, 2.39, 8.93], [9.16, 5.33, 7.93], [6.26, 5.96, 4.07], [6.91, 4.53, 6.44], [2.69, 2.5, 1.66], [10.4, 9.69, 0.57], [1.72, 6.02, 7.2], [4.38, 7.41, 10.11], [3.9, 5.09, 5.49], [7.18, 1.19, 10.22], [9.54, 2.42, 10.02], [9.18, 10.07, 6.64], [10.48, 7.64, 7.21], [9.18, 7.69, 1.71], [7.5, 6.92, 9.32], [8.31, 4.77, 0.03], [1.04, 9.35, 8.99], [3.75, 0.26, 2.25], [0.95, 9.68, 6.27], [0.24, 3.62, 1.57], [9.1, 10.95, 4.04], [2.26, 9.74, 0.66], [1.44, 3.34, 5.26], [3.54, 8.46, 7.49], [5.48, 3.49, 1.21], [0.58, 0.98, 0.12], [3.46, 4.57, 8.71], [10.24, 0.25, 8.91], [3.31, 5.16, 0.54], [1.36, 7.38, 1.54], [8.39, 9.65, 9.56], [6.88, 6.88, 1.17], [7.35, 8.97, 3.23], [4.53, 9.69, 4.28], [1.31, 1.2, 7.61], [1.89, 4.9, 3.1], [5.18, 2.4, 6.11], [5.58, 10.01, 10.56], [4.28, 2.66, 3.85], [9.06, 7.83, 4.58], [4.37, 7.81, 2.08], [10.95, 5.88, 5.14], [3.29, 0.04, 9.38], [0.15, 9.21, 3.61], [8.95, 5.2, 2.87], [10.06, 2.53, 3.84], [7.52, 3.49, 8.83]], "Ti": [[9.53, 4.21, 1.44], [4.54, 2.09, 2.13], [5.11, 0.52, 9.63], [9.39, 3.59, 8.49]], "Zr": [[4.89, 6.49, 0.72], [2.54, 0.71, 0.39], [0.08, 7.95, 5.27], [7.76, 6.91, 3.09], [7.06, 3.15, 10.86], [5.64, 4.08, 4.9], [8.13, 1.53, 3.17], [4.02, 3.53, 10.4], [2.44, 10.19, 7.61], [9.01, 0.28, 10.59], [1.22, 2.73, 3.23], [0.91, 8.5, 10.87], [3.31, 6.55, 8.53], [7.83, 9.56, 5.26], [0.48, 1.89, 9.37], [9.54, 9.53, 2.43], [1.4, 5.46, 1.19], [8.73, 6.79, 10.95], [4.78, 0.64, 4.77]]}}, "density": {"method": "The volume that VASP's r²SCAN+rVV10 gave after the learned potential's quench.", "known_error": "It was 4% from the measured density (root mean square) in 45 oxide glasses and dense films.", "g_per_cm3": 5.97}, "thermal_conductivity": {"method": "Calculated by the harmonic theory of Allen and Feldman, in r²SCAN+rVV10 without spin, by our plane-wave PAW DFT code. That relaxed the cell's atoms again at its volume, to 0.003 eV/Å, and found its force constants by perturbation theory, at 500 eV and Γ. They were interpolated to 4×4×4 wavevectors, with the long-ranged forces of the Born charges. A mode's diffusivity sums its couplings to the others by the heat flux, and we gave that sum's delta function a Gaussian's standard deviation of 1 meV, which is four spacings of the lower half of the modes. The modes have Bose–Einstein statistics, and the structure is frozen at every temperature. Anharmonicity, the long free paths of sound waves, any electrons' heat and a film's interfaces are left out.", "known_error": "It usually reads low, and it failed its check on films. For about 55 bulk oxide glasses at room temperature, it gave a median 0.8 of the measured value, and 0.65 to 1.1 for eight in ten. About a quarter of those were measured as diffusivities, which we multiplied by our own heat capacities. For 19 oxide and nitride films the median was 0.8 too, but that range was 0.5 to 1.6, and it predicted the changes between one laboratory's films no better than assuming none. In–Zn and In–Ga–Zn oxides read 0.45 to 0.75, and no oxide of Hf or Zr could be checked. Other temperatures are nearly unchecked, and the cold values can be much lower still, as Si₃N₄'s was at 100 K.", "at_300_k_w_per_m_k": 0.93, "along_x_y_and_z_at_300_k_w_per_m_k": [0.997, 0.922, 0.871], "by_temperature_w_per_m_k": {"100 K": 0.458, "150 K": 0.643, "200 K": 0.774, "250 K": 0.866, "300 K": 0.93, "400 K": 1.01, "500 K": 1.05, "600 K": 1.08}}, "dielectric_response": {"method": "Perturbation theory in r²SCAN+rVV10 by our DFT code, on a shifted 2×2×2 mesh, with the ions' part from the harmonic modes at Γ. One soft mode can dominate that part in a cell.", "known_error": "These weren't themselves checked against measurements. In 356 oxide cells both constants were a median 2% above those of a method in VASP, whose static constant erred by about 25% against measured oxides. That one was 1.6 to 1.8 times too high for five of nine films with much La or Zr, and only 0.4 to 0.6 of the four highest measured constants, those of Nb₂O₅, SrTa₂O₆, LaLuO₃ and a bismuth borate.", "electronic_dielectric_constant": 4.6, "static_dielectric_constant": 24.1, "mean_born_charges_e": {"Hf": 5.07, "La": 4.32, "O": -2.61, "Ti": 4.59, "Zr": 5.2}}, "run_times": ["r²SCAN+rVV10 relaxation, perturbation theory with a field and Allen–Feldman sums in our DFT code (101 atoms): 652 s on 16 vCPUs (AMD EPYC)."]}